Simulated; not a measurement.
{"material": "amorphous Zr₇₂Fe₂₈", "nominal_atomic_percent": {"Fe": 28.0, "Zr": 72.0}, "how_its_cells_were_made": "The learned potential PET-OMat-S 1.0 cooled 6 melts of about 100 atoms (starting temperature 1600 to 1900 K) at 13 to 15 K/ps, with its pressure corrected to DFT's, to 45% of their starting temperature, and then to 300 K in a few ps. VASP, in r²SCAN at one k-point, with collinear spin from a ferromagnetic start, then relaxed each glass's atoms and volume at 0 K. So fast a quench leaves more disorder than a real glass has, and the composition may really crystallise or unmix.", "cell": "Number 1 of 5. One cell's values scatter about the glass's.", "atoms_in_the_cell": {"Fe": 28, "Zr": 72}, "structure": {"method": "A learned potential's quench, relaxed in r²SCAN by VASP.", "cubic_cell_side_angstrom": 12.579, "positions_angstrom": {"Fe": [[7.03, 11.17, 6.88], [8.57, 9.76, 2.9], [6.86, 7.49, 3.09], [8.9, 9.58, 6.25], [2.42, 3.54, 8.84], [2.89, 2.0, 2.47], [4.15, 8.08, 6.33], [10.17, 0.74, 4.5], [8.74, 7.35, 7.1], [1.84, 7.73, 11.37], [11.92, 5.97, 4.33], [6.92, 1.54, 11.04], [1.01, 5.85, 2.64], [4.64, 4.65, 4.94], [9.06, 2.33, 11.82], [9.53, 12.57, 2.24], [5.37, 7.28, 10.56], [8.0, 5.34, 7.82], [4.78, 12.54, 9.01], [1.24, 2.55, 6.28], [11.31, 10.3, 7.25], [5.04, 9.92, 10.04], [3.32, 10.24, 2.04], [1.62, 3.67, 11.27], [7.59, 11.36, 1.4], [7.71, 1.18, 5.79], [10.77, 10.55, 10.9], [1.23, 7.32, 7.41]], "Zr": [[0.42, 5.84, 0.11], [3.5, 5.46, 11.19], [11.74, 7.93, 2.45], [10.67, 5.15, 2.42], [4.9, 12.32, 2.47], [0.9, 2.88, 1.2], [9.87, 2.55, 6.93], [7.75, 11.87, 4.13], [9.98, 1.0, 9.72], [4.06, 2.18, 0.41], [0.67, 9.85, 12.31], [3.92, 9.3, 12.13], [8.62, 7.67, 1.2], [4.49, 10.48, 7.6], [7.11, 5.1, 2.88], [9.12, 7.6, 4.21], [3.28, 7.99, 9.08], [6.43, 6.34, 5.85], [5.71, 6.87, 0.49], [2.38, 0.6, 4.41], [5.95, 9.48, 2.05], [10.74, 7.72, 11.6], [6.5, 9.25, 5.15], [1.81, 1.28, 10.63], [7.17, 1.64, 1.13], [11.52, 3.49, 11.22], [11.86, 0.31, 12.14], [2.65, 11.06, 10.13], [4.59, 2.4, 9.88], [6.49, 8.32, 8.26], [0.96, 5.65, 9.54], [6.26, 4.15, 11.95], [0.11, 8.65, 9.38], [12.47, 11.77, 9.05], [7.87, 6.58, 10.37], [5.38, 12.11, 11.84], [3.53, 4.8, 1.66], [3.9, 2.79, 6.69], [8.62, 2.55, 3.81], [5.22, 2.64, 3.54], [7.03, 1.32, 8.3], [2.2, 4.06, 4.22], [8.76, 12.15, 11.99], [12.55, 2.61, 8.55], [10.45, 2.32, 1.41], [1.66, 7.52, 4.81], [5.58, 5.15, 8.81], [7.32, 9.32, 11.6], [9.62, 9.04, 8.98], [4.46, 6.96, 3.66], [5.25, 0.22, 5.79], [2.49, 0.46, 7.68], [10.57, 10.36, 1.18], [2.4, 7.79, 1.56], [12.28, 0.31, 6.09], [6.87, 3.49, 6.22], [7.27, 11.2, 9.42], [12.32, 0.35, 2.72], [0.11, 4.98, 6.62], [10.56, 5.82, 8.9], [9.45, 12.07, 7.02], [3.18, 5.64, 6.94], [2.26, 12.31, 0.92], [11.88, 2.95, 4.36], [3.65, 10.19, 4.56], [9.11, 4.9, 12.57], [10.71, 10.58, 4.41], [0.99, 10.31, 3.15], [9.63, 5.17, 5.68], [8.4, 3.64, 9.69], [11.39, 7.93, 6.36], [1.29, 10.12, 6.67]]}}, "density": {"method": "The volume that VASP's r²SCAN gave after the learned potential's quench.", "known_error": "Against 31 measured amorphous metals it was 3% high on average, and its root-mean-square error in a change was 9%.", "g_per_cm3": 6.78}}